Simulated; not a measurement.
{"formula": "CuGa2AsTe2", "space_group": "I-4m2", "property": "electronic permittivity and Born charges", "method": {"name": "HSE06 perturbation theory, with the ions held, on the structure from r²SCAN+rVV10", "program": "dft", "known_error": "In our tests of HSE06 on 19 crystals without moments, the electronic permittivity was typically 2% from the measured one, and at worst 35% too low."}, "notes": ["The indices and the reflectance, at normal incidence, hold well below the gap and above the vibrations, and the polarisability is by Clausius and Mossotti's relation. A single permittivity is a mean over directions, and the single index and the reflectance follow from the mean electronic permittivity. The principal indices are listed lowest first, and the birefringence is their spread.", "Tensors have x along a and y in the plane of a and b, and a Born tensor is that of the atom at its site's listed position, with a row for each direction of the field.", "The structure's stability wasn't tested in HSE06.", "The remaining notes are on the crystal's structure and ground state.", "The ground state's two gaps alone don't show whether spin–orbit coupling has inverted the bands.", "r²SCAN+rVV10 puts Cu's and Ag's filled d levels too high, so such a compound's gap is typically 0.6 to 1.1 eV too narrow, and can close.", "With spin–orbit coupling a gap in r²SCAN+rVV10 is usually too narrow, unless the bands are inverted, so it needn't be nearer the real one than the gap without."], "caution": "Some of these results are doubtful; see the notes after them.", "values": {"electronic_permittivity": 10.3, "refractive_index": 3.21, "principal_refractive_indices": [3.191, 3.191, 3.261], "birefringence": 0.07, "reflectance_below_the_gap": 0.276, "electronic_polarisability_Å3_per_formula_unit": 27.5, "electronic_permittivity_tensor": [[10.2, 0, 0], [0, 10.2, 0], [0, 0, 10.6]], "born_charges_e": [{"site": "Cu", "mean": 0.69, "tensor": [[0.66, 0, 0], [0, 0.66, 0], [0, 0, 0.74]]}, {"site": "Ga", "mean": 2.36, "tensor": [[2.41, 0, 0], [0, 2.55, 0], [0, 0, 2.13]]}, {"site": "As", "mean": -2.16, "tensor": [[-2.37, 0, 0], [0, -2.37, 0], [0, 0, -1.74]]}, {"site": "Te", "mean": -1.63, "tensor": [[-1.05, 0, 0], [0, -2.19, 0], [0, 0, -1.63]]}]}, "structure": {"cell": {"a": 4.14, "c": 17.763}, "sites": [["Cu", "2a", 0, 0, 0], ["Ga", "4e", 0, 0, 0.3266], ["As", "2c", 0, 0.5, 0.25], ["Te", "4f", 0, 0.5, 0.582]], "relaxed_in": "r²SCAN+rVV10", "starting_structure": "a calculated one, made by putting other elements into a structure from the Materials Project or the Crystallography Open Database and relaxing it with the learned potential PET-OMat"}, "ground_state": {"method": "r²SCAN+rVV10", "program": "dft", "energy_above_hull_meV_per_atom": 17, "magnetic_order": "none"}, "notes_on_the_results": {"notes": ["Where the gap without exact exchange is narrow or closed, as it is here, HSE06's electronic permittivity can be far off.", "Spin–orbit coupling may invert the bands, and these values, which leave it out, could then be far off."]}, "run_times": {"this_property": ["HSE06 single point (6 atoms, 64 k-points): 9.8 min on 16 vCPUs (Intel Xeon).", "HSE06 DFPT permittivity and Born charges with their ground state (6 atoms, 64 k-points): 21 min on 16 vCPUs (AMD EPYC).", "HSE06 DFPT permittivity and Born charges with their ground state (6 atoms, 243 k-points, 1,176-point non-uniform k-mesh for the field's response in a reduced basis, 18-point k-mesh for the exact exchange in that response): 27 min on 32 vCPUs (Intel Xeon).", "Together these used 22 vCPU-hours."]}}